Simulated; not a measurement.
{"formula": "V4Mn3Fe", "space_group": "Pmmm", "property": "magnetic ground state among collinear orders", "method": {"name": "r²SCAN", "program": "dft", "known_error": "On metals of V to Ni other than oxides and halides in our tests, it told rightly whether a magnet has a net moment or is an antiferromagnet in 82 of 96, made strong magnets' net moments 14% too large on average, and gave moments to 13 of 22 that have no magnetic order. Its competing phases and elements may have used any of our builds. Put on one zero, their energies agreed within 0.13 meV per atom in nine of ten, but about one magnetic run in fifty ended in another state."}, "notes": ["The moments are spins alone, and a site's is that within a sphere whose radius is about 0.4 of its atom's shortest bond.", "A label such as V1 counts that element's sites, in the structure's order.", "The polarisation is averaged over about 0.1 eV.", "Moments that are too large can reverse the polarisation's sign, as they do in iron.", "r²SCAN puts the magnetic metals Cr, Fe and Co too low in energy beside many of their compounds, so one that has been made can seem unstable, most of all where that element is among its competing phases.", "In our tests r²SCAN made most magnetic metals' net moments too large, a few by over half. A weak moment can be several times too large, and even a large one may not be real.", "r²SCAN's large moments on V made several metals' volumes over 5% too large in our tests."], "caution": "Some of these results are doubtful; see the notes after them.", "structure": {"cell": {"a": 2.978, "b": 4.224, "c": 8.458}, "sites": [["V", "1a", 0, 0, 0], ["V", "1c", 0, 0, 0.5], ["V", "2r", 0, 0.5, 0.2535], ["Mn", "1f", 0.5, 0.5, 0], ["Mn", "2s", 0.5, 0, 0.2495], ["Fe", "1h", 0.5, 0.5, 0.5]], "relaxed_in": "r²SCAN", "starting_structure": "a calculated one from the Alexandria database"}, "values": {"magnetic_order": "ferrimagnetic", "kind_of_order_is_decided_in_this_method": true, "net_moment_μB_per_formula_unit": 1.42, "magnetisation_T": 0.16, "site_moments_μB": {"V1": -2.02, "V2": -1.89, "V3": -1.94, "Mn1": 2.84, "Mn2": 2.82, "Fe": 2.59}, "spin_polarisation_at_fermi_level_percent": 5, "list_of_orders": [{"order": "the ground state's order (spins opposed in all of the Fe–V3 pairs at 2.56 Å, all of the Mn1–V1 pairs at 2.58 Å, none of the Mn1–Mn1 pairs at 2.97 Å, none of the Mn2–Mn2 pairs at 2.97 Å and none of the Fe–Fe pairs at 2.97 Å)", "energy_meV_per_magnetic_atom": 0}, {"order": "spins opposed in all of the Fe–V3 pairs at 2.56 Å, half of the Mn1–V1 pairs at 2.58 Å, none of the Mn1–Mn1 pairs at 2.97 Å, none of the Mn2–Mn2 pairs at 2.97 Å and none of the Fe–Fe pairs at 2.97 Å (1.2 μB on V and 2.1 μB on Mn)", "energy_meV_per_magnetic_atom": 226}, {"order": "spins opposed in all of the Mn1–Mn1 pairs at 2.97 Å and all of the Fe–Fe pairs at 2.97 Å (no moment on V, 0.2 μB on only 1/3 of the Mn and 2.0 μB on Fe)", "energy_meV_per_magnetic_atom": 242}]}, "ground_state": {"method": "r²SCAN", "program": "dft", "energy_above_hull_meV_per_atom": 5}, "notes_on_the_results": {"notes": ["By their coarse meshes of k-points, the list's energies can be several meV off.", "Spins are opposed in all of the Fe–V3 pairs at 2.56 Å and in all of the Mn2–V1 pairs at 2.58 Å.", "This is the lowest state found from 57 collinear starts. The list's distances and energies, per V or Mn or Fe atom, are from rougher runs with fewer k-points, on the structure relaxed from parallel spins. Some spins of a parallel start turned over by themselves, so there is no relaxed parallel state to compare with. The list leaves out further states, from +243 up."]}}